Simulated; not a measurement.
{"formula": "Sc2Cu", "space_group": "Pnma", "property": "optical response and colour of a metal", "method": {"name": "r²SCAN", "program": "dft", "known_error": "In our tests on 21 metals, its reflectance near 633 nm missed the measured one by 4 percentage points in the median, but by 19 to 28 in copper, TiN and AuAl₂, and in an earlier test by 38 in VN."}, "notes": ["The spectrum is that of independent particles, without local fields or spin–orbit coupling. The free electrons' damping isn't calculated, but taken as 0.1 eV. The transitions between bands are smeared by 0.1 eV, and their lifetimes, which would smooth peaks and dips, are left out.", "A reflectance is a flat surface's at normal incidence, and the colour is that of its mirror reflection in daylight. They and ε are means over polarisations. The film is free-standing and has that mean ε, and the sunlight is AM1.5G. The sphere is far smaller than the wavelength, and a value for a range is a mean over photon energy.", "r²SCAN puts the filled d bands of Cu too high, so any transitions from them begin too low, in a true metal by some tenths of an eV.", "The lowest plasmon is taken as the first energy at which ε₁ rises through zero with an ε₂ under 2, or under 5 if that zero is sharp. The strongest peak of energy loss can lie far higher. Over 8 eV ε₁ often grazes zero, so the plasmon can be many eV wide, and another zero could have counted. Its energy hasn't been tested against measurement."], "structure": {"cell": {"a": 6.339, "b": 4.589, "c": 8.068}, "sites": [["Sc", "4c", 0.0174, 0.25, 0.1808], ["Sc", "4c", 0.1475, 0.25, 0.5825], ["Cu", "4c", 0.2401, 0.25, 0.9026]], "relaxed_in": "r²SCAN", "starting_structure": "a calculated one from the Open Quantum Materials Database"}, "values": {"unscreened_plasma_energy_of_free_electrons_eV": 1.88, "least_unscreened_plasma_energy_over_polarisations_eV": 1.7, "polarisation_of_plasmon_and_onset": "along b", "lowest_plasmon_eV": 13.02, "interband_onset_eV": null, "reflectance_percent": {"450 nm": 44, "550 nm": 46, "633 nm": 52, "650 nm": 52}, "permittivity_at_633_nm": {"ε1": -1.5, "ε2": 16}, "interband_ε2": {"0.5 eV": 50, "0.75 eV": 35, "1 eV": 34, "1.25 eV": 25, "1.5 eV": 25, "2 eV": 15, "3 eV": 12, "5 eV": 5.8}, "plasmonic_quality_−ε1/ε2_at_633_nm": 0.09, "colour_CIELAB": {"L*": 75, "a*": 4, "b*": 4, "C*": 6}, "sunlight_absorbed_by_an_opaque_piece_percent": 47, "daylight_through_a_10_nm_film_percent": 33, "width_of_hyperbolic_range_eV": 0.0, "absorption_of_a_small_sphere_in_water_um2_per_um3": {"400 to 700 nm": 18, "700 to 1350 nm": 5.6}, "mean_interband_ε2_from_800_to_2500_nm": 32}, "ground_state": {"method": "r²SCAN", "program": "dft", "energy_above_hull_meV_per_atom": 0, "magnetic_order": "none"}, "notes_on_the_results": {"notes": ["The free electrons' plasma energy is 1.88 eV (1.8 along a, 2.1 along b and 1.7 along c). The plasmon is given for light polarised along b, where the crystal conducts best. That polarisation's ε₁ first rises through zero at 0.79 eV, but with an ε₂ of 30 that is too damped to count as a plasmon. The lowest zero that is sharp, or has little loss, is the plasmon at 13.02 eV.", "Up to 8 eV, the mean ε₂ of the transitions between bands has a local peak of 6.4 at 6.5 eV. For light polarised along b, the ε₂ of the transitions between bands is already over 1 at 0.3 eV, the lowest energy that is looked at, so no onset is given. A clear window, in which it stays under 1 just above the plasmon, is looked for only where the plasmon lies under 5 eV.", "At 633 nm, by axis, ε is −0.85 + 18i along a, 2.3 + 14i along b and −5.9 + 16i along c. Depending on the polarisation, it reflects 53% along a, 44% along b and 59% along c, a contrast of 14 points by the unrounded values.", "The absorption of a small sphere of it in water has no strong, clear peak between 0.5 and 5 eV, but rises to 89 μm² per μm³ by 5 eV. The sphere's plasmon needs ε₁ near −3.5 and a small ε₂.", "From 1.55 eV to 2.51 eV, ε₁ is negative for one polarisation and positive for another, and that is the widest of several such stretches. But to count as hyperbolic it has to be larger in size than ε₂ in both, and no such range is 0.05 eV wide. Within that stretch it comes nearest at 2.28 eV, where ε is −0.22 + 13i along a, 3.2 + 11i along b and −3.3 + 11i along c."]}, "run_times": {"this_property": ["r²SCAN single point with independent-particle optics (12 atoms, 280 k-points, 140-point k-mesh for the optics, 191 bands, k·p interpolation between the k-points): 2.2 min on 4 vCPUs (AMD EPYC)."]}}